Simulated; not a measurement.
{"series": "Exchange of X in GeX4 with HF, in the gas", "what_changes": "the ligand X", "about": "These values are gathered from the members' own records, and the series may have further members that aren't given here. A pair of members is compared in the methods that have both. The methods disagree on it if two put it in opposite orders, each by more than any stated margin, and it's otherwise too close to tell if one is within that margin. Signs are counted likewise. A percentage is null where the mean size is within the margin. Agreement between methods doesn't show that they're right.", "quantities": [{"quantity": "the reaction's enthalpy at 298 K, in kJ/mol", "methods_and_checks": ["Single points, in Gaussian bases, on PBE0-D3(BJ) structures, with shared vibrational and spin–orbit terms. CCSD(T) is in a triple-zeta basis, with MP2's correction to quadruple zeta. A member may never have been made. The check that follows covers only the members that are marked as within it. On 30 measured exchange enthalpies (nearly all the mean, per ligand, of replacing all of a centre's halides, methyls or hydrides with HF or water), ωB97M-V is off by a mean of 5 kJ/mol (11%), and passes the marks that were set beforehand."], "members": [{"member": "GeH4 (X = H)", "note": "It's within the check. In PBE0-D3(BJ), the saddle keeps 1 stray imaginary mode, of up to 93i cm⁻¹, which pushing the atoms that way didn't remove.", "ωB97M-V": -37.5, "PBE0-D3(BJ)": -30.4, "r²SCAN-D4": -42.5, "ωB97M(2)": -37.8, "CCSD(T)": -33.0}, {"member": "GeMe4 (X = Me)", "note": "It's within the check.", "ωB97M-V": -98.3, "PBE0-D3(BJ)": -91.9, "r²SCAN-D4": -105.3, "ωB97M(2)": -97.9, "CCSD(T)": -90.8}, {"member": "GeEt4 (X = Et)", "note": "It's within the check.", "ωB97M-V": -96.7, "PBE0-D3(BJ)": -91.0, "r²SCAN-D4": -104.7, "ωB97M(2)": -96.3, "CCSD(T)": -88.1}, {"member": "GeCl4 (X = Cl)", "note": "It's within the check.", "ωB97M-V": 4.4, "PBE0-D3(BJ)": 11.2, "r²SCAN-D4": 0.9, "ωB97M(2)": 3.5, "CCSD(T)": 6.9}, {"member": "GeBr4 (X = Br)", "note": "It's within the check.", "ωB97M-V": 12.9, "PBE0-D3(BJ)": 23.0, "r²SCAN-D4": 9.6, "ωB97M(2)": 14.9, "CCSD(T)": 18.6}, {"member": "GeI4 (X = I)", "note": "It's within the check.", "ωB97M-V": 19.5, "PBE0-D3(BJ)": 33.4, "r²SCAN-D4": 15.7, "ωB97M(2)": 24.0, "CCSD(T)": 28.9}, {"member": "Ge(NMe2)4 (X = NMe2, dimethylamido)", "ωB97M-V": -59.2, "PBE0-D3(BJ)": -58.0, "r²SCAN-D4": -67.0, "ωB97M(2)": -58.2, "CCSD(T)": -51.2}, {"member": "Ge(NEtMe)4 (X = NEtMe, ethylmethylamido)", "ωB97M-V": -55.0, "PBE0-D3(BJ)": -54.5, "r²SCAN-D4": -65.0, "ωB97M(2)": -56.1}, {"member": "Ge(NEt2)4 (X = NEt2, diethylamido)", "ωB97M-V": -68.9, "PBE0-D3(BJ)": -70.2, "r²SCAN-D4": -81.4, "ωB97M(2)": -69.9}, {"member": "Ge(OMe)4 (X = OMe, methoxo)", "ωB97M-V": -25.9, "PBE0-D3(BJ)": -25.4, "r²SCAN-D4": -28.8, "ωB97M(2)": -24.1, "CCSD(T)": -19.2}, {"member": "Ge(OEt)4 (X = OEt, ethoxo)", "ωB97M-V": -20.6, "PBE0-D3(BJ)": -20.4, "r²SCAN-D4": -24.9, "ωB97M(2)": -19.4, "CCSD(T)": -13.9}, {"member": "Ge(OiPr)4 (X = OiPr, isopropoxo)", "ωB97M-V": -18.2, "PBE0-D3(BJ)": -19.0, "r²SCAN-D4": -23.6, "ωB97M(2)": -16.6}, {"member": "Ge(OtBu)4 (X = OtBu, tert-butoxo)", "ωB97M-V": -18.4, "PBE0-D3(BJ)": -21.1, "r²SCAN-D4": -27.3, "ωB97M(2)": -19.3}], "agreement": {"margin": 4.0, "all methods": {"on_each_member's_sign": {"agree": 12, "disagree": 0, "too_close_to_tell": 1}, "on_each_pair's_order": {"agree": 71, "disagree": 0, "too_close_to_tell": 7}}, "PBE0-D3(BJ) against ωB97M-V": {"on_each_member's_sign": {"agree": 13, "disagree": 0}, "on_each_pair's_order": {"agree": 73, "disagree": 0, "too_close_to_tell": 5}, "mean_difference": 3.66, "mean_absolute_difference_as_percent_of_the_mean_size": 10.7, "mean_absolute_difference_in_changes_between_members_as_percent_of_their_mean_size": 12.8}, "r²SCAN-D4 against ωB97M-V": {"on_each_member's_sign": {"agree": 12, "disagree": 0, "too_close_to_tell": 1}, "on_each_pair's_order": {"agree": 71, "disagree": 0, "too_close_to_tell": 7}, "mean_difference": -6.34, "mean_absolute_difference_as_percent_of_the_mean_size": 15.4, "mean_absolute_difference_in_changes_between_members_as_percent_of_their_mean_size": 7.6}, "ωB97M(2) against ωB97M-V": {"on_each_member's_sign": {"agree": 12, "disagree": 0, "too_close_to_tell": 1}, "on_each_pair's_order": {"agree": 73, "disagree": 0, "too_close_to_tell": 5}, "mean_difference": 0.669, "mean_absolute_difference_as_percent_of_the_mean_size": 3.2, "mean_absolute_difference_in_changes_between_members_as_percent_of_their_mean_size": 4.0}, "CCSD(T) against ωB97M-V": {"on_each_member's_sign": {"agree": 9, "disagree": 0}, "on_each_pair's_order": {"agree": 35, "disagree": 0, "too_close_to_tell": 1}, "mean_difference": 6.62, "mean_absolute_difference_as_percent_of_the_mean_size": 15.9, "mean_absolute_difference_in_changes_between_members_as_percent_of_their_mean_size": 4.8}}}, {"quantity": "the saddle point's enthalpy over the separate reactants at 298 K, in kJ/mol", "methods_and_checks": ["Single points, in Gaussian bases, on PBE0-D3(BJ) structures, with shared vibrational and spin–orbit terms. CCSD(T) is in a triple-zeta basis, with MP2's correction to quadruple zeta. A member may never have been made. The check that follows covers only the members that are marked as within it. A check on 9 measured activation energies (of β-hydride elimination from alkyls of B, Al and Ga, and of the decay of SiH4, Si2H6 and GeH4) missed its marks, as only 5 gave a saddle in PBE0. With ωB97M-V added for such saddles, 9 of the same cases give one, and ωB97M-V is off by a mean of 10 kJ/mol (6.3%), and most on Si2H6, whose saddle lies under its products. Its changes between like molecules are 83% off, and too few are clear for a verdict. Any complex of the two reactants isn't calculated here. Where a Lewis acid meets a base such as NH3 or H2O, the barrier from their complex can be higher by 100 kJ/mol or more."], "members": [{"member": "GeH4 (X = H)", "note": "In PBE0-D3(BJ), the saddle keeps 1 stray imaginary mode, of up to 93i cm⁻¹, which pushing the atoms that way didn't remove.", "ωB97M-V": 160.2, "PBE0-D3(BJ)": 154.4, "r²SCAN-D4": 144.5, "ωB97M(2)": 166.7, "CCSD(T)": 175.9}, {"member": "GeMe4 (X = Me)", "ωB97M-V": 140.8, "PBE0-D3(BJ)": 137.3, "r²SCAN-D4": 122.8, "ωB97M(2)": 149.0, "CCSD(T)": 158.1}, {"member": "GeEt4 (X = Et)", "ωB97M-V": 140.3, "PBE0-D3(BJ)": 136.3, "r²SCAN-D4": 121.0, "ωB97M(2)": 148.0, "CCSD(T)": 157.6}, {"member": "GeCl4 (X = Cl)", "ωB97M-V": 112.0, "PBE0-D3(BJ)": 107.9, "r²SCAN-D4": 94.2, "ωB97M(2)": 119.8, "CCSD(T)": 127.7}, {"member": "GeBr4 (X = Br)", "ωB97M-V": 117.4, "PBE0-D3(BJ)": 113.5, "r²SCAN-D4": 99.7, "ωB97M(2)": 125.1, "CCSD(T)": 131.9}, {"member": "GeI4 (X = I)", "ωB97M-V": 122.3, "PBE0-D3(BJ)": 118.9, "r²SCAN-D4": 105.8, "ωB97M(2)": 130.2, "CCSD(T)": 137.0}, {"member": "Ge(NMe2)4 (X = NMe2, dimethylamido)", "note": "The saddle lies below the separate reactants, which first bind to each other.", "ωB97M-V": -3.7, "PBE0-D3(BJ)": -2.8, "r²SCAN-D4": -14.4, "ωB97M(2)": -1.4, "CCSD(T)": 6.6}, {"member": "Ge(NEtMe)4 (X = NEtMe, ethylmethylamido)", "note": "The saddle lies below the separate reactants, which first bind to each other.", "ωB97M-V": -0.8, "PBE0-D3(BJ)": 1.3, "r²SCAN-D4": -12.6, "ωB97M(2)": -1.0}, {"member": "Ge(NEt2)4 (X = NEt2, diethylamido)", "note": "The saddle lies below the separate reactants, which first bind to each other.", "ωB97M-V": -3.4, "PBE0-D3(BJ)": 1.1, "r²SCAN-D4": -13.5, "ωB97M(2)": -1.7}, {"member": "Ge(OMe)4 (X = OMe, methoxo)", "ωB97M-V": 18.7, "PBE0-D3(BJ)": 18.7, "r²SCAN-D4": 5.5, "ωB97M(2)": 23.6, "CCSD(T)": 30.0}, {"member": "Ge(OEt)4 (X = OEt, ethoxo)", "ωB97M-V": 20.5, "PBE0-D3(BJ)": 21.1, "r²SCAN-D4": 7.5, "ωB97M(2)": 25.4, "CCSD(T)": 31.9}, {"member": "Ge(OiPr)4 (X = OiPr, isopropoxo)", "ωB97M-V": 21.0, "PBE0-D3(BJ)": 21.3, "r²SCAN-D4": 8.5, "ωB97M(2)": 26.2}, {"member": "Ge(OtBu)4 (X = OtBu, tert-butoxo)", "ωB97M-V": 37.2, "PBE0-D3(BJ)": 37.9, "r²SCAN-D4": 24.3, "ωB97M(2)": 43.0}], "agreement": {"margin": 4.0, "all methods": {"on_each_member's_sign": {"agree": 10, "disagree": 1, "too_close_to_tell": 2}, "on_each_pair's_order": {"agree": 71, "disagree": 0, "too_close_to_tell": 7}}, "PBE0-D3(BJ) against ωB97M-V": {"on_each_member's_sign": {"agree": 10, "disagree": 0, "too_close_to_tell": 3}, "on_each_pair's_order": {"agree": 71, "disagree": 0, "too_close_to_tell": 7}, "mean_difference": -1.2, "mean_absolute_difference_as_percent_of_the_mean_size": 3.8, "mean_absolute_difference_in_changes_between_members_as_percent_of_their_mean_size": 4.8}, "r²SCAN-D4 against ωB97M-V": {"on_each_member's_sign": {"agree": 10, "disagree": 0, "too_close_to_tell": 3}, "on_each_pair's_order": {"agree": 71, "disagree": 0, "too_close_to_tell": 7}, "mean_difference": -14.6, "mean_absolute_difference_as_percent_of_the_mean_size": 21.1, "mean_absolute_difference_in_changes_between_members_as_percent_of_their_mean_size": 4.9}, "ωB97M(2) against ωB97M-V": {"on_each_member's_sign": {"agree": 10, "disagree": 0, "too_close_to_tell": 3}, "on_each_pair's_order": {"agree": 71, "disagree": 0, "too_close_to_tell": 7}, "mean_difference": 5.42, "mean_absolute_difference_as_percent_of_the_mean_size": 7.9, "mean_absolute_difference_in_changes_between_members_as_percent_of_their_mean_size": 4.1}, "CCSD(T) against ωB97M-V": {"on_each_member's_sign": {"agree": 8, "disagree": 0, "too_close_to_tell": 1}, "on_each_pair's_order": {"agree": 34, "disagree": 0, "too_close_to_tell": 2}, "mean_difference": 14.2, "mean_absolute_difference_as_percent_of_the_mean_size": 15.3, "mean_absolute_difference_in_changes_between_members_as_percent_of_their_mean_size": 4.4}}}]}